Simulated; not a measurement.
{"material": "amorphous Al₁O₀.₆N₀.₆ on GaN", "family": "amorphous insulators on GaN and silicon carbide", "design": {"channel": "GaN", "host": "Al", "guest": null, "share": 0.5, "nitrogen": 0.5}, "what": "one cell of amorphous Al₁O₀.₆N₀.₆", "formula": "Al60N36O36", "method": "Quenched from the melt with the learned potential PET-MAD, which also gave the vibrations, and relaxed with its cell in r²SCAN (our DFT code). The gap with vibrations is from one snapshot, so its difference from the gap at rest is noisy. A gap is at Γ. It passes over one filled level for every 20 anions, and up to as many empty ones that are spread over fewer than ten atoms. Our DFT code is version 0.2.0, and VASP is version 6.6.1, in our patched build r10. PET-MAD gives forces in two ways, as the gradient of its energy and by a quicker direct prediction, which needn't agree with it. This cell was quenched with the gradient, and the glasses in the method's own check against measurements with the direct forces. The optical permittivity is from r²SCAN in VASP.", "check_against_measurements": {"summary": "Barriers for holes were compared with 18 photoemission values from three groups, mostly of simple oxides on GaN. A change of insulator within one group's values was 0.63 eV off, against 1.03 eV for predicting no change, but among the metal oxides alone it was hardly better than predicting no change. Barriers for electrons failed the same check (1.6 eV off, no better than no change), and oxynitrides, the interface's own dipole and the other properties are unchecked.", "properties": {"barrier for holes": {"bar": "missed, with an error in a change of 0.63 eV, where 0.5 was allowed and predicting no change gives 1.03", "least_change_taken_as_resolved": "0.65 eV"}}, "failed": {"barrier for electrons": "an error in a change of 1.63 eV, against a bar of 0.50 and 1.60 for predicting no change"}}, "known_limit": "Against 12 measured cases on GaN and SiC, ten of this method's conduction edges were within about 0.8 eV, as often high as low. MgO's was about 3 eV too low, and that of an oxide of Al and Ti 1.5 eV too high. So a change in the barrier for electrons between insulators was no better than predicting none.", "caveats": ["By our own rule, a cell is partly crystallised if its cations' strongest Bragg peak is over half a perfect crystal's. Glassy ones have 0.15 to 0.4 of it, and some lie between.", "The hybrid's gaps of these glasses can miss those of real films by about 2 eV either way. Silica's is 9.9 eV against a measured 8.9 (Afanas'ev and Stesmans, 2000), and MgO's barriers on GaN are 2.3 eV for holes and 0.1 for electrons, against a measured 1.2 and 2.8 (Supardan and colleagues, 2019)."], "quench_ps": 13.8, "partly_crystallised": false, "density_g_cm3": 2.925, "optical_permittivity_zz": 3.506, "gap_ev": {"r2scan": 3.163, "hse06": 3.954, "dielectric_dependent_pbe0": 4.973, "dielectric_dependent_pbe0_with_vibrations": 4.908}, "cations": {"Al": {"anions_around": 4.083, "median_bond_angstrom": 1.848}}, "largest_force_left_ev_angstrom": 0.019, "structure_from_learned_potential": {"lattice_angstrom": [[11.523, 0.0, 0.0], [0.0, 11.523, 0.0], [0.0, 0.0, 11.523]], "sites_fractional": [["Al", 0.8538, 0.9941, 0.939], ["Al", 0.303, 0.9485, 0.9275], ["N", 0.4502, 0.5141, 0.676], ["N", 0.3678, 0.2319, 0.0976], ["O", 0.6659, 0.8414, 0.4649], ["N", 0.5216, 0.0741, 0.4494], ["Al", 0.3209, 0.6002, 0.6451], ["Al", 0.3358, 0.0725, 0.1452], ["Al", 0.432, 0.354, 0.6932], ["O", 0.5523, 0.8457, 0.6876], ["O", 0.9615, 0.7287, 0.8358], ["Al", 0.6677, 0.3024, 0.5844], ["N", 0.626, 0.2555, 0.1969], ["Al", 0.5376, 0.7668, 0.4177], ["N", 0.1258, 0.7008, 0.0195], ["N", 0.1432, 0.2729, 0.2379], ["Al", 0.0794, 0.3637, 0.3574], ["O", 0.69, 0.2362, 0.724], ["Al", 0.2787, 0.7741, 0.434], ["N", 0.2699, 0.0489, 0.2958], ["N", 0.4468, 0.8834, 0.8928], ["O", 0.5622, 0.6137, 0.4631], ["N", 0.0343, 0.8757, 0.6692], ["Al", 0.4504, 0.507, 0.8471], ["O", 0.9532, 0.9475, 0.4275], ["O", 0.0078, 0.0552, 0.2143], ["N", 0.9367, 0.3078, 0.6133], ["Al", 0.6657, 0.8235, 0.1629], ["Al", 0.2015, 0.4323, 0.7671], ["O", 0.5992, 0.7691, 0.0378], ["Al", 0.6656, 0.3328, 0.846], ["Al", 0.815, 0.4841, 0.9425], ["Al", 0.3398, 0.9813, 0.5274], ["N", 0.2555, 0.9448, 0.0836], ["N", 0.3528, 0.1037, 0.8505], ["Al", 0.4279, 0.5654, 0.1401], ["Al", 0.753, 0.7669, 0.3615], ["Al", 0.0461, 0.5787, 0.095], ["Al", 0.9437, 0.7828, 0.1703], ["Al", 0.8508, 0.354, 0.4926], ["O", 0.3439, 0.9696, 0.6822], ["O", 0.194, 0.8715, 0.8473], ["Al", 0.0592, 0.8172, 0.9255], ["Al", 0.6438, 0.4011, 0.1194], ["O", 0.809, 0.6349, 0.4129], ["Al", 0.8004, 0.5978, 0.5672], ["Al", 0.2391, 0.591, 0.9835], ["Al", 0.2215, 0.7776, 0.1296], ["N", 0.0898, 0.8297, 0.228], ["Al", 0.586, 0.5716, 0.3104], ["N", 0.9676, 0.6272, 0.2227], ["Al", 0.5995, 0.9038, 0.9503], ["O", 0.8711, 0.2584, 0.1972], ["O", 0.9487, 0.5583, 0.6316], ["Al", 0.0802, 0.6973, 0.3207], ["O", 0.4826, 0.0692, 0.2057], ["O", 0.1832, 0.5251, 0.6414], ["O", 0.3812, 0.2583, 0.3478], ["O", 0.216, 0.2758, 0.947], ["N", 0.7912, 0.7371, 0.644], ["O", 0.789, 0.0983, 0.037], ["Al", 0.7205, 0.0859, 0.7353], ["N", 0.5137, 0.3244, 0.5613], ["Al", 0.941, 0.7448, 0.6861], ["Al", 0.0893, 0.2233, 0.8653], ["Al", 0.6877, 0.8533, 0.6177], ["Al", 0.443, 0.2067, 0.4832], ["Al", 0.9328, 0.418, 0.7211], ["N", 0.4334, 0.5159, 0.2859], ["O", 0.7088, 0.4893, 0.2456], ["Al", 0.8574, 0.5345, 0.3015], ["Al", 0.841, 0.2435, 0.0422], ["O", 0.9216, 0.8186, 0.0265], ["O", 0.8592, 0.0647, 0.7937], ["N", 0.7418, 0.2348, 0.4615], ["O", 0.114, 0.2452, 0.4579], ["N", 0.0589, 0.3826, 0.817], ["Al", 0.0164, 0.2032, 0.17], ["Al", 0.0784, 0.5595, 0.5301], ["N", 0.1686, 0.4695, 0.0752], ["N", 0.6119, 0.7278, 0.2782], ["O", 0.6285, 0.9594, 0.094], ["Al", 0.6668, 0.089, 0.1591], ["Al", 0.4594, 0.7675, 0.7825], ["Al", 0.0607, 0.2228, 0.599], ["Al", 0.0593, 0.3937, 0.9768], ["O", 0.2853, 0.3065, 0.7144], ["O", 0.0057, 0.9692, 0.9088], ["N", 0.2938, 0.5254, 0.8551], ["Al", 0.754, 0.2329, 0.3015], ["Al", 0.2302, 0.3208, 0.1094], ["O", 0.7171, 0.0113, 0.6012], ["O", 0.7517, 0.881, 0.9004], ["Al", 0.0525, 0.8664, 0.508], ["N", 0.7216, 0.4559, 0.5634], ["Al", 0.3763, 0.2418, 0.9294], ["N", 0.9337, 0.4211, 0.3784], ["N", 0.7478, 0.0694, 0.3001], ["Al", 0.0045, 0.0064, 0.7569], ["Al", 0.2155, 0.8579, 0.6895], ["N", 0.5389, 0.5062, 0.0509], ["N", 0.2112, 0.8856, 0.5229], ["O", 0.3238, 0.7398, 0.7069], ["Al", 0.6078, 0.6321, 0.9797], ["N", 0.9996, 0.24, 0.0064], ["Al", 0.4656, 0.0001, 0.784], ["O", 0.2397, 0.6865, 0.2989], ["Al", 0.8846, 0.9847, 0.2983], ["Al", 0.1443, 0.976, 0.2213], ["N", 0.1071, 0.133, 0.728], ["N", 0.0603, 0.7052, 0.475], ["Al", 0.6815, 0.0752, 0.455], ["Al", 0.2743, 0.1388, 0.7027], ["O", 0.9489, 0.4913, 0.0137], ["N", 0.7349, 0.3514, 0.9943], ["N", 0.7577, 0.6222, 0.957], ["N", 0.4963, 0.3431, 0.8462], ["O", 0.5186, 0.6452, 0.855], ["O", 0.8006, 0.4279, 0.8], ["O", 0.608, 0.0397, 0.8289], ["O", 0.3365, 0.6702, 0.0825], ["Al", 0.5596, 0.4945, 0.5606], ["Al", 0.2388, 0.1846, 0.3793], ["N", 0.8159, 0.8454, 0.2389], ["Al", 0.3028, 0.5535, 0.3658], ["Al", 0.4703, 0.2352, 0.223], ["N", 0.4119, 0.8606, 0.4091], ["O", 0.3249, 0.6378, 0.494], ["Al", 0.4375, 0.0001, 0.3361], ["N", 0.3048, 0.1407, 0.5385], ["Al", 0.8314, 0.7481, 0.9191], ["O", 0.1665, 0.485, 0.405]]}, "structure_after_r2scan": {"lattice_angstrom": [[11.163, -0.199, 0.012], [-0.199, 11.482, 0.189], [0.012, 0.189, 11.96]], "sites_fractional": [["Al", 0.8473, 0.9994, 0.9145], ["Al", 0.303, 0.9479, 0.9373], ["N", 0.4637, 0.5227, 0.6782], ["N", 0.3707, 0.2352, 0.1033], ["O", 0.655, 0.8291, 0.4586], ["N", 0.4816, 0.072, 0.4679], ["Al", 0.3363, 0.6099, 0.6381], ["Al", 0.34, 0.0734, 0.1472], ["Al", 0.4353, 0.3608, 0.6975], ["O", 0.5564, 0.832, 0.6862], ["O", 0.954, 0.7315, 0.8393], ["Al", 0.6631, 0.3027, 0.5826], ["N", 0.6255, 0.2594, 0.21], ["Al", 0.5266, 0.7534, 0.3989], ["N", 0.1312, 0.7022, 0.0209], ["N", 0.1344, 0.2796, 0.2268], ["Al", 0.0639, 0.3573, 0.3522], ["O", 0.695, 0.2393, 0.7165], ["Al", 0.2718, 0.78, 0.4498], ["N", 0.2578, 0.0502, 0.2882], ["N", 0.4516, 0.8865, 0.8987], ["O", 0.5608, 0.5989, 0.4512], ["N", 0.0441, 0.8731, 0.6679], ["Al", 0.4561, 0.5131, 0.842], ["O", 0.9645, 0.9471, 0.4259], ["O", 0.004, 0.0506, 0.2096], ["N", 0.9859, 0.3342, 0.5944], ["Al", 0.6673, 0.8243, 0.1721], ["Al", 0.2057, 0.443, 0.7719], ["O", 0.6092, 0.7661, 0.0497], ["Al", 0.6717, 0.3286, 0.8408], ["Al", 0.8176, 0.4812, 0.9358], ["Al", 0.3422, 0.02, 0.5551], ["N", 0.2602, 0.9452, 0.087], ["N", 0.3544, 0.1088, 0.8708], ["Al", 0.4115, 0.5503, 0.1421], ["Al", 0.7524, 0.7565, 0.364], ["Al", 0.0491, 0.5775, 0.0975], ["Al", 0.9416, 0.7785, 0.1744], ["Al", 0.8591, 0.3455, 0.4983], ["O", 0.3507, 0.9883, 0.7006], ["O", 0.1964, 0.8734, 0.8502], ["Al", 0.0572, 0.8139, 0.9308], ["Al", 0.645, 0.3973, 0.1163], ["O", 0.8224, 0.6264, 0.4109], ["Al", 0.8113, 0.5989, 0.5621], ["Al", 0.2467, 0.5999, 0.9801], ["Al", 0.2289, 0.7659, 0.1372], ["N", 0.0934, 0.8218, 0.2248], ["Al", 0.5796, 0.5597, 0.3037], ["N", 0.9661, 0.6176, 0.2239], ["Al", 0.601, 0.9001, 0.9688], ["O", 0.8622, 0.24, 0.1805], ["O", 0.9615, 0.5732, 0.63], ["Al", 0.0845, 0.6898, 0.3154], ["O", 0.4789, 0.073, 0.2282], ["O", 0.1964, 0.53, 0.6439], ["O", 0.3659, 0.2592, 0.3509], ["O", 0.2206, 0.2827, 0.9503], ["N", 0.7969, 0.7387, 0.6268], ["O", 0.7886, 0.097, 0.0015], ["Al", 0.7208, 0.0861, 0.7175], ["N", 0.5059, 0.3321, 0.5627], ["Al", 0.939, 0.7458, 0.6947], ["Al", 0.0876, 0.2299, 0.8663], ["Al", 0.6829, 0.8463, 0.605], ["Al", 0.4165, 0.2225, 0.4893], ["Al", 0.9444, 0.4202, 0.7139], ["N", 0.4237, 0.4989, 0.2843], ["O", 0.7043, 0.4875, 0.24], ["Al", 0.8506, 0.5235, 0.2985], ["Al", 0.8343, 0.2357, 0.032], ["O", 0.9206, 0.8017, 0.0331], ["O", 0.8615, 0.0538, 0.7695], ["N", 0.7364, 0.2307, 0.4706], ["O", 0.1075, 0.2307, 0.4354], ["N", 0.0597, 0.3892, 0.8202], ["Al", 0.0104, 0.1979, 0.1573], ["Al", 0.0954, 0.5654, 0.5353], ["N", 0.1761, 0.4729, 0.0717], ["N", 0.6162, 0.7153, 0.2764], ["O", 0.626, 0.9642, 0.1081], ["Al", 0.6395, 0.0886, 0.1938], ["Al", 0.4641, 0.7728, 0.7894], ["Al", 0.1117, 0.228, 0.5871], ["Al", 0.0628, 0.3993, 0.9738], ["O", 0.2861, 0.3165, 0.7308], ["O", 1.0, 0.9616, 0.9011], ["N", 0.2978, 0.5326, 0.8584], ["Al", 0.77, 0.2457, 0.3082], ["Al", 0.2303, 0.3239, 0.1025], ["O", 0.7052, 0.008, 0.5922], ["O", 0.7459, 0.8777, 0.9036], ["Al", 0.0648, 0.8737, 0.5108], ["N", 0.7329, 0.4532, 0.5655], ["Al", 0.3814, 0.2507, 0.937], ["N", 0.9013, 0.3815, 0.3529], ["N", 0.7407, 0.0708, 0.3165], ["Al", 0.0125, 0.0034, 0.7539], ["Al", 0.222, 0.8633, 0.6968], ["N", 0.5303, 0.4977, 0.0602], ["N", 0.2319, 0.9026, 0.5345], ["O", 0.327, 0.744, 0.7067], ["Al", 0.6005, 0.6288, 0.9917], ["N", 0.0011, 0.2426, 0.0029], ["Al", 0.4669, 0.0155, 0.8045], ["O", 0.23, 0.6535, 0.268], ["Al", 0.8822, 0.9846, 0.3065], ["Al", 0.1402, 0.9695, 0.2114], ["N", 0.1071, 0.1398, 0.7388], ["N", 0.0999, 0.7155, 0.4652], ["Al", 0.6639, 0.0787, 0.4599], ["Al", 0.2747, 0.1472, 0.7317], ["O", 0.9513, 0.4934, 0.0123], ["N", 0.7297, 0.3479, 0.9896], ["N", 0.7487, 0.6121, 0.949], ["N", 0.5018, 0.3484, 0.8441], ["O", 0.5176, 0.6524, 0.8671], ["O", 0.8107, 0.4229, 0.7978], ["O", 0.6147, 0.0517, 0.8198], ["O", 0.3493, 0.6723, 0.0784], ["Al", 0.5671, 0.4964, 0.561], ["Al", 0.2161, 0.1909, 0.3358], ["N", 0.8187, 0.8457, 0.2469], ["Al", 0.296, 0.5509, 0.3618], ["Al", 0.4637, 0.2513, 0.2324], ["N", 0.3987, 0.8363, 0.3658], ["O", 0.3283, 0.6358, 0.4873], ["Al", 0.4072, 0.9921, 0.3463], ["N", 0.2819, 0.1691, 0.572], ["Al", 0.8249, 0.7452, 0.9285], ["O", 0.1504, 0.4803, 0.4112]]}, "run_times": ["r²SCAN and HSE06 on the channel's crystal in our DFT code (4 atoms): 11 s on 16 vCPUs (Intel Xeon).", "melt and quench of the insulator on the channel with PET-MAD, 10 runs (316 atoms): 770 to 1,393 s each on 16 vCPUs (AMD EPYC, Intel Xeon).", "r²SCAN relaxation of the stack in our DFT code, 10 runs (406 atoms): 304 to 527 s each on 16 vCPUs (AMD EPYC, Intel Xeon).", "melt, quench and vibrations of the glass with PET-MAD, on its energy's gradient, 6 runs (132 atoms): 3,663 to 5,017 s each on 4 vCPUs (Intel Xeon).", "r²SCAN relaxation of the glass in our DFT code, 6 runs (132 atoms): 74 to 415 s each on 16 vCPUs (AMD EPYC, Intel Xeon).", "levels of the glass in our DFT code, once with HSE06 and twice with dielectric-dependent PBE0, 6 runs (132 atoms): 124 to 283 s each on 16 vCPUs (AMD EPYC)."]}